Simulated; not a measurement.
{"formula": "Na2Pb3ThS6", "space_group": "C2/m", "property": "Bader charges", "method": {"name": "r²SCAN+rVV10, with Bader's analysis of the density", "program": "our DFT code", "known_error": "In our tests on over 100 crystals, our DFT code's and VASP's mean charges of an element differed by 0.01 e in the median, and by about 0.3 e at most, in perchlorates, where our DFT code's match a calculation with all the electrons."}, "notes": ["A Bader charge is not an oxidation state: in a salt it's usually smaller, and in an alloy it also counts how the atoms share the space.", "Our own script averages the atoms' charges, and gives any maximum of the density on a bond between two like atoms of a non-metal or metalloid to those atoms.", "The values leave out spin–orbit coupling.", "The remaining notes are on the crystal's structure and ground state.", "The gap in r²SCAN+rVV10 is typically 20 to 30% too narrow, by our tests.", "With spin–orbit coupling a gap in r²SCAN+rVV10 is usually too narrow, so it needn't be nearer the real one than the gap without."], "structure": {"cell": {"a": 7.135, "b": 12.322, "c": 7.242, "beta": 108.69}, "sites": [["Na", "4g", 0, 0.167, 0], ["Pb", "2c", 0, 0, 0.5], ["Pb", "4h", 0, 0.3323, 0.5], ["Th", "2b", 0, 0.5, 0], ["S", "4i", 0.2652, 0, 0.2466], ["S", "8j", 0.238, 0.3416, 0.234]], "relaxed_in": "r²SCAN+rVV10", "starting_structure": "a calculated one from the Alexandria database"}, "values": {"mean_charges_e": {"Na": 0.86, "Pb": 1.07, "Th": 2.33, "S": -1.21}, "mean_basin_volumes_Å3": {"Na": 9.5, "Pb": 24.4, "Th": 21.0, "S": 31.4}}, "ground_state": {"method": "r²SCAN+rVV10", "program": "our DFT code", "energy_above_hull_meV_per_atom": 8, "magnetic_order": "none"}, "run_times": {"this_property": ["Our DFT code, r²SCAN+rVV10 single point with Bader charges (12 atoms, 135 k-points): 12 s on 16 vCPUs (Intel Xeon)."]}}